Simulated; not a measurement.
{"formula": "ScRh3In2", "space_group": "Cmmm", "property": "Bader charges", "method": {"name": "r²SCAN, with Bader's analysis of the density", "program": "our DFT code", "known_error": "In our tests on over 100 crystals, our DFT code's and VASP's mean charges of an element differed by 0.01 e in the median, and by about 0.3 e at most, in perchlorates, where our DFT code's match a calculation with all the electrons."}, "notes": ["Sites are numbered by element in the order of the structure's list, and are given only where an element's atoms differ by 0.05 e or more.", "A Bader charge is not an oxidation state: in a salt it's usually smaller, and in an alloy it also counts how the atoms share the space.", "Our own script averages the atoms' charges, and gives any maximum of the density on a bond between two like atoms of a non-metal or metalloid to those atoms.", "Electrons between the atoms, as in an electride, count as an atom's unless the density has a maximum there."], "caution": "The crystal's structure or ground state is in some doubt; see the notes after the results.", "values": {"mean_charges_e": {"Sc": 1.6, "Rh": -0.91, "In": 0.56}, "charges_of_unlike_sites_e": {"Rh1": -1.0, "Rh2": -0.86}, "mean_basin_volumes_Å3": {"Sc": 9.8, "Rh": 19.2, "In": 15.4}}, "structure": {"cell": {"a": 4.414, "b": 13.321, "c": 3.343}, "sites": [["Sc", "2a", 0, 0, 0], ["Rh", "2c", 0.5, 0, 0.5], ["Rh", "4j", 0, 0.1659, 0.5], ["In", "4i", 0, 0.3351, 0]], "relaxed_in": "r²SCAN", "starting_structure": "a calculated one from the Alexandria database"}, "ground_state": {"method": "r²SCAN", "program": "our DFT code", "energy_above_hull_meV_per_atom": 12, "magnetic_order": "none"}, "notes_on_the_results": {"notes": ["The remaining notes are on the crystal's structure and ground state.", "Another structure of this formula, one from Alexandria in space group P-3m1, lies 7 meV per atom below the crystal."]}, "run_times": {"this_property": ["Our DFT code, r²SCAN single point with Bader charges (6 atoms, 864 k-points): 22 s on 4 vCPUs (AMD EPYC)."]}}